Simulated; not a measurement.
{"formula": "MgMn2(BO3)2", "space_group": "R-3", "property": "lattice thermal conductivity", "of": {"temperature_K": 300}, "method": {"name": "the phonons' Boltzmann equation with three-phonon, four-phonon and isotope scattering but none by spins, and wave-like tunnelling between branches, on forces from r²SCAN+U", "program": "The DFT code, phono3py 4.13 and FourPhonon 1.3, with our own scripts for the force constants", "known_error": "In our test of r²SCAN near 300 K on 44 crystals that are bonded in three dimensions, it lay typically 13% above single crystals' measured values and 50% above polycrystals', and one in ten was off by a factor of 2. None of those was a metal or a magnet, or held hydrogen."}, "notes": ["The crystal is taken as perfectly ordered, and any mixing of its elements on one kind of site, as in a solid solution, would usually lower the conductivity, and greatly if their masses differ widely.", "The conductivity is a mean over directions, for the perfect lattice as it is at 0 K, whether or not that survives to this temperature.", "The force constants were fitted to the forces in 128 randomly displaced supercells, with Born charges found by perturbation theory with PBEsol+U, on the crystal as relaxed in that, with a U of 3.9 eV on Mn.", "The forces are those of the antiferromagnetic state that was calculated, at 0 K. Heat that the spins carry is left out, and so is their scattering of phonons. That scattering would lower the lattice's part, above all where the spins are disordered. In our test at 300 K, MnF₂, MnO and MnTe, and NiO and Fe₂O₃ with a U, came out at 0.7 to 1.4 times their measured conductivities, but Cr₂O₃ at 3.4 times.", "The strongest bonds set the cubic forces' share, which says little of a loosely held atom.", "The carriers' medians are weighted by the heat that each mode carries, and that of the free path needn't be the product of the other two. These medians follow whichever modes still carry the heat, so more scattering can raise them.", "Branches are counted from the lowest at each wavevector.", "The phonons' mesh has 729 wavevectors, and a listed mode's share of the heat is that of all its equivalent wavevectors together. The modes nearest Γ also stand for the longer waves that the mesh misses, so their shares, and those of the lowest frequencies, depend on the mesh.", "Tunnelling between branches is in the conductivity, and is left out of the shares of the heat and of the medians.", "The heat capacity and the diffusivity too are the vibrations' alone.", "Wavevectors q are in the reciprocal axes of the conventional cell.", "The remaining notes are on the crystal's structure and ground state.", "In our tests on oxides of divalent Mn or Ni, the gap in r²SCAN with a U was mostly too narrow, by up to 1.8 eV.", "r²SCAN+U can choose the wrong magnetic order, or give one to a crystal that really has none."], "caution": "The crystal's structure or ground state is in some doubt; see the notes after the results.", "structure": {"cell": {"a": 4.861, "c": 15.802}, "sites": [["Mg", "3a", 0, 0, 0], ["Mn", "6c", 0, 0, 0.1933], ["B", "6c", 0, 0, 0.4146], ["O", "18f", 0.0303, 0.4054, 0.2499]], "relaxed_in": "r²SCAN+U (U = 1.7 eV on Mn)", "starting_structure": "a calculated one from the Alexandria database"}, "values": {"conductivity_W_per_m_K": 4.6, "conductivity_by_axis_W_per_m_K": {"a": 4.6, "b": 4.6, "c": 4.6}, "isotopically_pure_conductivity_W_per_m_K": 4.7, "conductivity_in_100_nm_grains_W_per_m_K": 3.5, "conductivity_by_axis_within_one_100_nm_grain_W_per_m_K": {"a": 3.8, "b": 3.8, "c": 3.1}, "frequency_below_which_heat_is_carried_in_100_nm_grains_cm-1": {"50%": 88, "90%": 292}, "percent_of_heat_by_the_lowest_three_branches_in_100_nm_grains": 68, "lattice_thermal_diffusivity_mm2_per_s": 1.6, "isochoric_heat_capacity_MJ_per_m3_K": 2.79, "heat_carriers": {"median_free_path_nm": 21, "median_speed_km_per_s": 4.3, "median_lifetime_ps": 4.6, "percent_of_heat_capacity_that_carries_half_the_heat": 0.65}, "frequency_below_which_heat_is_carried_cm-1": {"50%": 77, "90%": 242}, "percent_of_heat_by_frequency_cm-1": {"0 to 50": 20, "50 to 100": 46, "100 to 150": 13, "150 to 200": 7, "200 to 250": 3, "250 to 300": 3, "300 to 350": 2, "350 to 400": 2, "over 400": 3}, "percent_of_heat_by_branch": {"1": 24, "2": 27, "3": 24, "4": 2, "5": 5, "6": 4, "7 to 33": 14}, "modes_that_carry_the_most_heat": [{"branch": 3, "at": "q = (0, 0, 1/3)", "equivalent_wavevectors": 2, "frequency_cm-1": 48, "speed_km_per_s": 6.8, "lifetime_ps": 37, "percent_of_heat": 6.8}, {"branch": 3, "at": "q = (1/9, 0, 0)", "equivalent_wavevectors": 6, "frequency_cm-1": 77, "speed_km_per_s": 8.2, "lifetime_ps": 6.7, "percent_of_heat": 6.6}, {"branch": 2, "at": "q = (1/9, 0, 0)", "equivalent_wavevectors": 6, "frequency_cm-1": 43, "speed_km_per_s": 4.8, "lifetime_ps": 14, "percent_of_heat": 4.8}, {"branch": 1, "at": "q = (1/9, 0, 1/3)", "equivalent_wavevectors": 6, "frequency_cm-1": 50, "speed_km_per_s": 4.7, "lifetime_ps": 18, "percent_of_heat": 4.7}, {"branch": 2, "at": "q = (0, 1/9, 1/3)", "equivalent_wavevectors": 6, "frequency_cm-1": 46, "speed_km_per_s": 4.7, "lifetime_ps": 15, "percent_of_heat": 4.0}, {"branch": 3, "at": "q = (0, 1/9, 1/3)", "equivalent_wavevectors": 6, "frequency_cm-1": 88, "speed_km_per_s": 7.7, "lifetime_ps": 4.8, "percent_of_heat": 3.4}, {"branch": 2, "at": "q = (1/9, 0, 1/3)", "equivalent_wavevectors": 6, "frequency_cm-1": 54, "speed_km_per_s": 4.7, "lifetime_ps": 11, "percent_of_heat": 3.0}, {"branch": 3, "at": "q = (1/9, 0, 1/3)", "equivalent_wavevectors": 6, "frequency_cm-1": 78, "speed_km_per_s": 7.1, "lifetime_ps": 4.3, "percent_of_heat": 2.6}], "heat_capacity_weighted_anharmonic_linewidth_percent_of_frequency": 2.8, "cubic_forces_at_classical_thermal_displacements_percent_of_harmonic": 14, "four_phonon_percent_of_heat_carrying_phonons_scattering": 14, "tunnelling_percent_of_conductivity": 10}, "ground_state": {"method": "r²SCAN+U", "program": "dft", "energy_above_hull_meV_per_atom": 8, "magnetic_order": "antiferromagnetic"}, "notes_on_the_results": {"notes": ["The conductivity would be 16% higher without four-phonon scattering, and unchanged in the relaxation-time approximation.", "Our own correction for the longest sound waves, which phono3py's mesh samples poorly, gives 14% of the conductivity.", "The grains' walls are taken to scatter every phonon. The conductivity in grains includes 0.44 W/(m K) of tunnelling, which was calculated again with the walls' scattering added to the modes' widths. The values by axis within one grain include tunnelling.", "Tunnelling isn't calculated again for the mean values without four-phonon scattering and with one isotope of each element, but is held at 0.44 W/(m K).", "By the fitted force constants, the lowest optical mode at Γ is 134 cm⁻¹, moving the atoms mostly along c, with 98% of its kinetic energy on Mn; and the lowest mode of the waves that double the cell, at q = (0, 0, 3/2), is 91 cm⁻¹, moving the atoms mostly perpendicular to c, with 50% of its kinetic energy on O, 24% on Mn and 16% on Mg. A mode can be low because its atoms are heavy, so these shares needn't show which atom is held most loosely.", "A separate calculation of its harmonic spectrum, by frozen waves, found no imaginary mode at its own wavevectors.", "The remaining notes are on the crystal's structure and ground state.", "The crystal's relaxation moved far from the starting structure.", "The crystal's relaxation began in space group P-1 with 11 atoms in the primitive cell, and ended within 0.03 Å of the higher symmetry of space group R-3."]}, "run_times": {"this_property": ["Drawing of randomly displaced supercells: 2 s on 4 vCPUs (AMD EPYC).", "r²SCAN+U single point, 94 runs (spin-polarised): from 7 s (55 atoms, 6 k-points) to 34 s (55 atoms, 12 k-points) on 16 vCPUs, summing to 22 min.", "r²SCAN+U single point, 38 runs (spin-polarised): from 23 s (33 atoms, 2×2×2 k-mesh) to 53 s (33 atoms, 12 k-points) on 4 vCPUs (Intel Xeon), summing to 19 min.", "PBEsol+U single point, 2 runs (11 atoms, spin-polarised): 10 s (98 k-points) and 33 s (432 k-points) on 4 vCPUs (Intel Xeon).", "PBEsol+U relaxation (11 atoms, 98 k-points, spin-polarised, 6 steps): 9 s on 4 vCPUs (Intel Xeon).", "PBEsol+U single point with band energies (11 atoms, 432 k-points, bands at 139 k-points, spin-polarised): 16 s on 16 vCPUs (Intel Xeon).", "PBEsol+U single point with band energies, 2 runs (11 atoms, 432 k-points, spin-polarised): 21 s (bands at 41 k-points) and 34 s (bands at 7 k-points) on 4 vCPUs (Intel Xeon).", "PBEsol+U DFPT permittivity and Born charges with their ground state (11 atoms, 98 k-points, further k-points of its own for the field's response, spin-polarised): 15 s on 16 vCPUs (Intel Xeon).", "phono3py and FourPhonon, phonon Boltzmann transport with three-phonon scattering and randomly sampled four-phonon processes, after a fit of force constants to given forces (11 atoms, 729 three-phonon q-points): 3.3 min on 16 vCPUs (AMD EPYC).", "Together these used 8.4 vCPU-hours."]}}